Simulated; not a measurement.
{"formula": "C7H5N5O3", "space_group": "Pnma", "property": "band gap", "method": {"name": "HSE06, without phonons or spin–orbit coupling, but for the values that name the coupling", "program": "dft", "known_error": ""}, "values": {"band_gap_eV": 2.45, "gap_type": "direct", "valence_top_at": "Γ", "conduction_bottom_at": "Γ", "least_direct_gap_eV": 2.45, "band_gap_with_spin_orbit_eV": 2.45}, "structure": {"cell": {"a": 11.778, "b": 5.932, "c": 11.65}, "sites": [["C", "4c", 0.0067, 0.25, 0.169], ["C", "4c", 0.1132, 0.25, 0.3138], ["C", "4c", 0.1837, 0.25, 0.773], ["C", "4c", 0.1928, 0.25, 0.8931], ["C", "4c", 0.2936, 0.25, 0.7346], ["C", "4c", 0.307, 0.25, 0.919], ["C", "4c", 0.3587, 0.25, 0.0295], ["H", "4c", 0.1081, 0.25, 0.721], ["H", "4c", 0.1252, 0.25, 0.9551], ["H", "4c", 0.183, 0.25, 0.3739], ["H", "4c", 0.2996, 0.25, 0.1015], ["H", "4c", 0.4781, 0.25, 0.4191], ["O", "4c", 0.2669, 0.25, 0.5435], ["O", "4c", 0.3702, 0.25, 0.821], ["O", "4c", 0.4405, 0.25, 0.6097], ["N", "4c", 0.0032, 0.25, 0.3475], ["N", "4c", 0.1183, 0.25, 0.2007], ["N", "4c", 0.3366, 0.25, 0.6228], ["N", "4c", 0.4336, 0.25, 0.2455], ["N", "4c", 0.4674, 0.25, 0.0416]], "relaxed_in": "r²SCAN+rVV10", "starting_structure": "a measured one from the Crystallography Open Database"}, "ground_state": {"method": "r²SCAN+rVV10", "program": "dft", "energy_above_hull_meV_per_atom": 504, "band_gap_eV": 1.8, "magnetic_order": "none"}, "notes_on_the_results": {"notes": ["Spin–orbit coupling doesn't change the gap in r²SCAN on this structure, and so is taken not to change HSE06's.", "The remaining notes are on the crystal's structure and ground state.", "Its volume ends 7% smaller than in the measured structure from which it began. The calculation leaves out thermal and zero-point expansion."]}, "run_times": {"this_property": ["HSE06 single point with band energies (80 atoms, 8 k-points, bands at 4 k-points): 45 s on 32 vCPUs (Intel Xeon).", "r²SCAN single point, 2 runs (80 atoms): 5 s (12 k-points) and 9 s (60 k-points) on 16 vCPUs (AMD EPYC).", "r²SCAN single point with band energies, 2 runs (80 atoms, 12 k-points): 18 s (bands at 4 k-points) and 25 s (bands at 50 k-points) on 16 vCPUs (Intel Xeon).", "r²SCAN+SOC single point with band energies (80 atoms, 12 k-points, with a search for the band edges over many further k-points): 69 s on 16 vCPUs (Intel Xeon).", "Together these used 58 vCPU-minutes.", "Of these, the runs added for a study of the band edges with spin–orbit coupling (methods run: r²SCAN, r²SCAN+SOC) used 34 vCPU-minutes.", "A calculation may also rest on runs that weren't added for it."]}}